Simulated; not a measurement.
{"formula": "Y2Zn3Sn3", "space_group": "Pmmm", "property": "orbital make-up of the electronic states", "method": {"name": "r²SCAN, with Löwdin's projections of the states", "program": "our DFT code", "known_error": "In our tests on 61 crystals, our DFT code and VASP agreed within 0.05 eV on a centre and 1 point on a share nine times in ten, but another choice of orbitals often changes a share by 10 to 60% of itself, and typically moves a centre by 0.1 eV, or by 0.3 for an early metal's d and 0.7 for a metal's p."}, "notes": ["Our DFT code projects the states on free atoms' orbitals, made orthogonal by Löwdin's method, and our own script averages over energy, so counts and shares are approximate.", "A shell's centre is the mean energy of the middle 80% of its filled states, over all its element's atoms, and its marks are the means around their 10% and 90% points. Its count includes its share of the bonds, so a formally empty shell has one too.", "In our tests against measurement (in arXiv:1505.05245 and arXiv:2007.11150), r²SCAN put the d states of Zn and Cd 1.6 to 3.2 eV too high.", "Energies are from the Fermi level, and states are counted down to −17 eV. A shell may have gaps between its marks, so its centre is a mean and needn't be a level. Weight in a distant band can pull a mark far out, and the centre too.", "Densities of states are of both spins, and are converged to about 5%, except beside narrow peaks and in dips. Those at the Fermi level are averaged over about 0.1 eV, so beside a steep edge they take in its tail.", "The rest of the states lies in shells that aren't named, such as most elements' outer s, or in no orbital, as between the atoms. Most metals' empty p shells aren't projected on, so their neighbours' counts and shares take in part of that weight.", "The d shell of Y is wide enough to take in part of the neighbours' states, so its weight in the filled states and at the Fermi level can be too high.", "These states are calculated without spin–orbit coupling, which would split Sn 5p.", "The remaining notes are on the crystal's structure and ground state.", "r²SCAN puts grey tin, the reference for Sn, about 0.1 eV per atom too far below white tin, the metal (against the real difference in Mehl et al., arXiv:2010.07168). So a metal's formation energy can be about 0.1 eV too high for each Sn atom, as our fit to measured intermetallics also finds, with a wide scatter. That changes its energy above the hull only where elemental Sn is a competing phase."], "structure": {"cell": {"a": 4.431, "b": 4.461, "c": 8.826}, "sites": [["Y", "2q", 0, 0, 0.248], ["Zn", "1e", 0, 0.5, 0], ["Zn", "2t", 0.5, 0.5, 0.2233], ["Sn", "1b", 0.5, 0, 0], ["Sn", "1d", 0.5, 0, 0.5], ["Sn", "1g", 0, 0.5, 0.5]], "relaxed_in": "r²SCAN", "starting_structure": "a guess, made by putting other elements into a known structure and scaling its cell"}, "values": {"filled_shells": {"Y 4d": {"electrons_per_atom": 2.7, "centre_eV": -2.47, "lower_mark_eV": -6.8, "upper_mark_eV": -0.5}, "Zn 3d": {"electrons_per_atom": 10.0, "centre_eV": -7.5, "lower_mark_eV": -7.7, "upper_mark_eV": -7.3}, "Sn 5s": {"electrons_per_atom": 1.5, "centre_eV": -7.65, "lower_mark_eV": -9.8, "upper_mark_eV": -3.3}, "Sn 5p": {"electrons_per_atom": 3.0, "centre_eV": -3.13, "lower_mark_eV": -6.9, "upper_mark_eV": -1.0}}, "states_at_the_fermi_level_per_eV_per_atom": 0.38, "mean_states_per_eV_per_atom_in_ranges_from_the_fermi_level": {"−1.5 to 0 eV": 0.39, "−0.3 to 0 eV": 0.4, "0 to 0.3 eV": 0.39, "0 to 1.5 eV": 0.42}, "shares_at_the_fermi_level_percent": {"Y 4d": 37, "Sn 5p": 28, "Sn 5s": 7, "Zn 3d": 1, "the rest": 27}, "states_at_the_fermi_level_per_eV_per_atom_of_its_element": {"Y 4d": 0.56, "Zn 3d": 0.007, "Sn 5s": 0.067, "Sn 5p": 0.29}}, "ground_state": {"method": "r²SCAN", "program": "our DFT code", "energy_above_hull_meV_per_atom": 119, "magnetic_order": "none"}, "notes_on_the_results": {"notes": ["Within 1.5 eV of the Fermi level the density of states, per eV and atom and averaged over about 0.1 eV, is highest (0.58) at the lower end of that range. Within 1.5 eV of the Fermi level it is lowest (0.27) at −0.85 eV."]}, "run_times": {"this_property": ["Our DFT code, r²SCAN single point with density of states (8 atoms, 256 k-points, 1,800-point k-mesh for the density of states): 22 s on 16 vCPUs (AMD EPYC)."]}}